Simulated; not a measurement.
{"formula": "Sr3Cu11", "space_group": "Immm", "property": "plasma frequency and Fermi velocity", "method": {"name": "r²SCAN", "program": "The DFT code and BoltzTraP2 26.3.1", "known_error": "In our tests on 28 metals, its plasma frequencies missed the measured ones by 13% in the median and were mostly too high, most of all in the magnets Fe and FeSn, at 1.7 and 2.6 times the measured."}, "notes": ["BoltzTraP2 interpolated the bands from 980 irreducible k-points. The sums over the Fermi surface are at 300 K, without spin–orbit coupling. The plasma frequency is Drude's, unscreened. All electrons are taken to have one mean free path λ, which isn't calculated. Correlations that make electrons heavier are left out."], "structure": {"cell": {"a": 4.127, "b": 9.976, "c": 12.256}, "sites": [["Sr", "2a", 0, 0, 0], ["Sr", "4i", 0, 0, 0.307], ["Cu", "2d", 0.5, 0, 0.5], ["Cu", "4h", 0, 0.2218, 0.5], ["Cu", "8l", 0, 0.283, 0.1038], ["Cu", "8l", 0, 0.2939, 0.3044]], "relaxed_in": "r²SCAN", "starting_structure": "a calculated one from the Alexandria database"}, "values": {"plasma_frequency_eV": 4.44, "rms_fermi_velocity_1e5_m_per_s": 6.31, "resistivity_times_mean_free_path_1e-16_ohm_m2": 16.7, "lowest_plasma_frequency_eV": 3.22, "highest_plasma_frequency_eV": 4.99, "resistivity_times_mean_free_path_along_best_axis_1e-16_ohm_m2": 13.8, "resistivity_times_mean_free_path_along_worst_axis_1e-16_ohm_m2": 27.9}, "ground_state": {"method": "r²SCAN", "program": "dft", "energy_above_hull_meV_per_atom": 40, "magnetic_order": "none"}, "notes_on_the_results": {"notes": ["The plasma frequency is 4.99 eV along c, 4.89 along a and 3.22 along b, with a root mean square of 4.44. On their own k-mesh, these sums have 0.34 states per eV and atom at the Fermi level.", "The resistivity times λ is 13.8 × 10⁻¹⁶ Ω m² along c, 13.9 along a and 27.9 along b, with a harmonic mean of 16.7."]}, "run_times": {"this_property": ["r²SCAN single point with band energies, 8 runs (14 atoms, 192 k-points): from 12 s (bands at 60 k-points) to 79 s (bands at 320 k-points) on 16 vCPUs, summing to 4.8 min.", "BoltzTraP2, band interpolation and Boltzmann transport, 4 runs (14 atoms): from 4 s (6 bands, 60 irreducible k-points) to 9 s (8 bands, 980 irreducible k-points) on 4 vCPUs (Intel Xeon), summing to 25 s.", "Together these used 79 vCPU-minutes."]}}